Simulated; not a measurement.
{"formula": "NaCeCu2F8", "space_group": "I422", "property": "electric field gradients and quadrupole couplings", "method": {"name": "r²SCAN+U (U = 1 eV on Ce)", "program": "dft", "known_error": "In our tests on 74 crystals, none a known magnet or with a U, 83 quadrupole couplings lay typically 10% from the measured ones, but small ones can be far off, and in four salts with nearly degenerate d orbitals Fe's Mössbauer splittings were mostly 1.6 to 3 times too large."}, "notes": ["The gradients are for atoms at rest. Vzz is the tensor's principal value of largest size. A coupling is the size of eQVzz/h, for the isotope's tabulated quadrupole moment Q (Stone, IAEA, INDC(NDS)-0833, 2021).", "Spin–orbit coupling is left out, which can move the gradients at and beside Ce. In our tests it moved some heavy elements' by next to nothing, and Bi's in Bi₂Se₃ by over half.", "The remaining notes are on the crystal's structure and ground state.", "r²SCAN+U can choose the wrong magnetic order, or give one to a crystal that really has none."], "caution": "The crystal's structure or ground state is in some doubt; see the notes after the results.", "values": {"sites": {"Na": {"Vzz_1e21_V_per_m2": 0.198, "asymmetry": 0.22, "isotope": "23Na", "quadrupole_coupling_size_MHz": 0.497, "highest_NQR_line_MHz": 0.251}, "Ce": {"Vzz_1e21_V_per_m2": null}, "Cu": {"Vzz_1e21_V_per_m2": -13.1, "asymmetry": 0.03, "Vzz_axis": "at right angles to c", "isotope": "63Cu", "quadrupole_coupling_size_MHz": 69.9, "highest_NQR_line_MHz": 35.0}, "F": {"Vzz_1e21_V_per_m2": 8.24, "asymmetry": 0.34}}}, "structure": {"cell": {"a": 5.465, "c": 10.501}, "sites": [["Na", "2a", 0, 0, 0], ["Ce", "2b", 0, 0, 0.5], ["Cu", "4d", 0, 0.5, 0.25], ["F", "16k", 0.1734, 0.3194, 0.624]], "relaxed_in": "r²SCAN+U (U = 1 eV on Ce)", "starting_structure": "a guess, made by putting other elements into another crystal's structure, and relaxing or resizing it with learned potentials"}, "ground_state": {"method": "r²SCAN+U", "program": "dft", "energy_above_hull_meV_per_atom": 5, "magnetic_order": "antiferromagnetic"}, "notes_on_the_results": {"notes": ["In 10²¹ V/m², Vzz comes out as +6.85 (asymmetry 0.45) at Ce. That isn't given as a value, since the f shell may be partly filled, and this calculation can't be relied on for which of its orbitals are filled.", "Among the atoms of Cu, Vzz lies along 2 different directions.", "By Löwdin's projections, Cu's d orbitals hold 9.21 electrons, and dxy + dx²−y² − (dxz + dyz)/2 − dz² is −0.68, with z along the axis of Vzz. These counts move charge from anions to cations, so they compare only between sites with like neighbours, and to about 0.03 electron. A positive imbalance makes Vzz more positive, but uneven p orbitals, which aren't counted, often outweigh it.", "The gradients are those of the magnetic state, whose order, uneven filling of the orbitals or slight distortion can give a site a gradient or an asymmetry that the structure's symmetry forbids. Where it makes a site's atoms differ, the largest is given. Vzz runs from −13.1 to −12.0 at Cu and from +7.66 to +8.24 at F. An NQR line leaves out the hyperfine field of that order, which would split it.", "The remaining notes are on the crystal's structure and ground state.", "An order of the f orbitals shifts atoms by up to 0.02 Å, which is averaged out in the structure that is given.", "The electrons with a U may settle in several states, and this is the lowest that a search found in this cell.", "The crystal has moments on Cu, which has no U, and in our tests on such compounds so narrow a gap in r²SCAN+U was typically a seventh of HSE06's."]}, "run_times": {"this_property": ["r²SCAN+U single point with electric field gradients (24 atoms, 300 k-points, spin-polarised): 95 s on 16 vCPUs (AMD EPYC).", "r²SCAN+U single point (24 atoms, 300 k-points, spin-polarised): 2.1 min on 16 vCPUs (AMD EPYC).", "Together these used 60 vCPU-minutes."]}}